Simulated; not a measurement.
{"formula": "C22H18Cl2N2Pd", "space_group": "P-1", "property": "electric field gradients and quadrupole couplings", "method": {"name": "r²SCAN+rVV10", "program": "dft", "known_error": "In our tests on 74 crystals, 83 quadrupole couplings of various elements lay typically 10% from the measured ones, and within 25% four times in five, though small ones can be far off."}, "notes": ["The gradients are for atoms at rest. Vzz is the tensor's principal value of largest size. A coupling is the size of eQVzz/h, for the isotope's tabulated quadrupole moment Q (Stone, IAEA, INDC(NDS)-0833, 2021). A site's number counts its element's sites in the structure's order.", "Our tests had no ²H, and no ¹⁴N in a molecule. Where water or a CH₃, NH₃ or NH₄ group turns, a measured coupling is an average, and can be far smaller.", "The remaining notes are on the crystal's structure and ground state.", "In a crystal of molecules, the gap in r²SCAN+rVV10 was typically 35 to 45% narrower than by G₀W₀ in our tests."], "caution": "Some of these results are doubtful; see the notes after them.", "structure": {"cell": {"a": 6.476, "b": 6.981, "c": 10.695, "alpha": 72.93, "beta": 88.46, "gamma": 76.5}, "sites": [["N", "2i", 0.2397, 0.7626, 0.0937], ["H", "2i", 0.0439, 0.8768, 0.4126], ["H", "2i", 0.0102, 0.3401, 0.3647], ["H", "2i", 0.0463, 0.6559, 0.2408], ["H", "2i", 0.2426, 0.0004, 0.7568], ["H", "2i", 0.241, 0.4237, 0.9307], ["H", "2i", 0.2975, 0.6728, 0.7204], ["H", "2i", 0.3527, 0.6956, 0.5145], ["H", "2i", 0.4044, 0.9172, 0.2951], ["H", "2i", 0.4536, 0.8564, 0.9546], ["Pd", "1a", 0, 0, 0], ["C", "2i", 0.1065, 0.1658, 0.5643], ["C", "2i", 0.1368, 0.2877, 0.4399], ["C", "2i", 0.2067, 0.6299, 0.207], ["C", "2i", 0.2701, 0.094, 0.6601], ["C", "2i", 0.3326, 0.3383, 0.4099], ["C", "2i", 0.3699, 0.4716, 0.2807], ["C", "2i", 0.3953, 0.4102, 0.8879], ["C", "2i", 0.4282, 0.5477, 0.7707], ["C", "2i", 0.435, 0.7452, 0.0466], ["C", "2i", 0.4662, 0.1414, 0.6311], ["C", "2i", 0.4965, 0.2626, 0.507], ["Cl", "2i", 0.0774, 0.1861, 0.1324]], "relaxed_in": "r²SCAN+rVV10", "starting_structure": "a measured one from the Crystallography Open Database"}, "values": {"sites": {"N": {"Vzz_1e21_V_per_m2": -4.2, "asymmetry": 0.08, "isotope": "14N", "quadrupole_coupling_size_MHz": 2.08, "highest_NQR_line_MHz": 1.6}, "H1": {"Vzz_1e21_V_per_m2": 2.87, "asymmetry": 0.06, "isotope": "2H", "quadrupole_coupling_size_MHz": 0.198, "highest_NQR_line_MHz": 0.151}, "H2": {"Vzz_1e21_V_per_m2": 2.9, "asymmetry": 0.08, "isotope": "2H", "quadrupole_coupling_size_MHz": 0.2, "highest_NQR_line_MHz": 0.154}, "H3": {"Vzz_1e21_V_per_m2": 2.8, "asymmetry": 0.09, "isotope": "2H", "quadrupole_coupling_size_MHz": 0.193, "highest_NQR_line_MHz": 0.149}, "H4": {"Vzz_1e21_V_per_m2": 2.84, "asymmetry": 0.05, "isotope": "2H", "quadrupole_coupling_size_MHz": 0.196, "highest_NQR_line_MHz": 0.15}, "H5": {"Vzz_1e21_V_per_m2": 2.77, "asymmetry": 0.04, "isotope": "2H", "quadrupole_coupling_size_MHz": 0.191, "highest_NQR_line_MHz": 0.145}, "H6": {"Vzz_1e21_V_per_m2": 2.84, "asymmetry": 0.03, "isotope": "2H", "quadrupole_coupling_size_MHz": 0.196, "highest_NQR_line_MHz": 0.149}, "H7": {"Vzz_1e21_V_per_m2": 2.9, "asymmetry": 0.08, "isotope": "2H", "quadrupole_coupling_size_MHz": 0.2, "highest_NQR_line_MHz": 0.154}, "H8": {"Vzz_1e21_V_per_m2": 2.78, "asymmetry": 0.07, "isotope": "2H", "quadrupole_coupling_size_MHz": 0.192, "highest_NQR_line_MHz": 0.147}, "H9": {"Vzz_1e21_V_per_m2": 2.84, "asymmetry": 0.07, "isotope": "2H", "quadrupole_coupling_size_MHz": 0.196, "highest_NQR_line_MHz": 0.15}, "Pd": {"Vzz_1e21_V_per_m2": null}, "C1": {"Vzz_1e21_V_per_m2": 3.0, "asymmetry": 0.11}, "C2": {"Vzz_1e21_V_per_m2": 2.77, "asymmetry": 0.19}, "C3": {"Vzz_1e21_V_per_m2": -2.57, "asymmetry": 0.9}, "C4": {"Vzz_1e21_V_per_m2": 3.1, "asymmetry": 0.1}, "C5": {"Vzz_1e21_V_per_m2": 2.34, "asymmetry": 0.6}, "C6": {"Vzz_1e21_V_per_m2": 2.9, "asymmetry": 0.2}, "C7": {"Vzz_1e21_V_per_m2": 3.42, "asymmetry": 0.18}, "C8": {"Vzz_1e21_V_per_m2": 3.65, "asymmetry": 0.1}, "C9": {"Vzz_1e21_V_per_m2": -2.72, "asymmetry": 0.84}, "C10": {"Vzz_1e21_V_per_m2": 3.19, "asymmetry": 0.03}, "C11": {"Vzz_1e21_V_per_m2": 2.81, "asymmetry": 0.23}, "Cl": {"Vzz_1e21_V_per_m2": 18.7, "asymmetry": 0.12, "Vzz_axis": "towards a neighbouring Pd", "isotope": "35Cl", "quadrupole_coupling_size_MHz": 36.9, "highest_NQR_line_MHz": 18.5}}}, "ground_state": {"method": "r²SCAN+rVV10", "program": "dft", "energy_above_hull_meV_per_atom": 199, "magnetic_order": "none"}, "notes_on_the_results": {"notes": ["In 10²¹ V/m², Vzz comes out as −8.71 (asymmetry 0.20) at Pd. That isn't given as a value, since it's what is left of large parts that cancel, on which our codes have disagreed.", "By Löwdin's projections, Cl's p orbital along the axis of Vzz holds 1.65 electrons, and the two across it 1.96 each on average. These counts move charge from anions to cations, so they compare only between sites with like neighbours, and to about 0.03 electron. In our tests such counts followed large changes of a gradient, but not always those of about 10%.", "Where the asymmetry is near 1, Vzz's sign and axis say little.", "The remaining notes are on the crystal's structure and ground state.", "Its volume ends 5% smaller than in the measured structure from which it began. The calculation leaves out thermal and zero-point expansion."]}, "run_times": {"this_property": ["r²SCAN+rVV10 single point with electric field gradients (45 atoms, 90 k-points): 20 s on 16 vCPUs (Intel Xeon).", "r²SCAN+rVV10 single point (45 atoms, 90 k-points): 30 s on 16 vCPUs (Intel Xeon).", "Together these used 13 vCPU-minutes."]}}